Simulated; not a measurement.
{"subject": "a clean grain boundary", "material": "SnO2 (rutile)", "boundary": "(302)[010] symmetric tilt boundary", "method": "Plane-wave PAW DFT in our DFT code, at 0 K, without vibrations or spin–orbit coupling. The cell is a periodic bicrystal of 162 atoms, with two equivalent boundaries about 15 Å apart. r²SCAN relaxed its atoms (to 0.01 eV/Å, from a shaken start in place of the program's test for saddles) and its third vector, with the other two held at r²SCAN's bulk lattice. The boundary's energy is the bicrystal's excess over the perfect crystal, on the same k-points in the plane. The work of separation is the energy to part one boundary into two faces in the same repeat, so it has no plastic work and no larger reconstruction. The faces are as the cut leaves them, and may keep part of the boundary. r²SCAN relaxed the faces on a coarser mesh, and their energy is on the bicrystal's. The values in HSE06 and PBEsol are single points on r²SCAN's structures, scaled evenly to each method's own bulk volume. The bicrystal's mesh has 8 k-points (4 in HSE06), a Gaussian smearing of 0.01 eV is extrapolated to none, and the smooth cutoff's middle is 540 eV in r²SCAN, 510 eV in HSE06 and 510 eV in PBEsol. The search for lower electronic states was on for these energies.", "search": "Potentials only proposed the structures. 7,924 trials, many with annealing, varied the grains' slide and the boundary's number of atoms, in one coincidence cell alone, at the crystal's own composition. Most ran on the learned potential NEP89, and the learned potential PET-MAD ranked the best. The first two searches, which were independent, did not end on the same energy. r²SCAN relaxed 4 candidates, and this is the lowest that ended soundly, or the simplest within 0.003 J/m² plus 0.7% of it. The cut is the weakest that the potential found among 74 flat and wavy ones.", "lab_check": "Too few measurements could be compared to pass or fail our energies of oxides' boundaries. The mean error of r²SCAN was 0.83 J/m² for 2 loosely measured polycrystals, MgO and Al₂O₃ (45% of their size). Two or three ordered boundaries stood for each.", "our_tests": "These are of samples from all our crystals. Of 62 boundaries searched again, about three times as long and from other seeds, 4 fell by 3 to 5% in energy and no other by over 1%. In 30, grains 1.7 times as thick changed the energy by 1.3% on average (at most 6.5%), and the excess volume by 0.03 Å (10% of its mean). Relaxing 13 again, with no symmetry and the program's own tolerances and test for saddles, left 12 within 0.5%, while one grain of the other transformed. On six, VASP's r²SCAN was within 3% of our DFT code's in the work of separation, and in the energy within 4%, or 0.003 J/m² for a twin of 0.02.", "doubts": ["Its work of separation is an upper bound, as a larger repeat or a further search may find a weaker cut.", "Some of these results are doubtful; see the notes after them."], "geometry": {"relation": "The upper grain is the lower one turned by 180° about the boundary's normal.", "disorientation_deg": 90, "lower_grain's_directions": {"x": "[010]", "y": "[-203]"}, "r²SCAN_lattice_constants_A": [4.76, 4.76, 3.201], "in_series": ["symmetric tilt about [010], at 90° (the tilt angle, which is 0° on (001))", "twins by 180° about the boundary's normal"]}, "boundary_energy_J_m2": {"r²SCAN": 1.882, "HSE06": 1.886, "PBEsol": 1.656}, "work_of_separation_J_m2": {"r²SCAN": 1.69, "HSE06": 1.42, "PBEsol": 1.55}, "agreement": "The methods agree on the sign of the boundary's energy, and span 12% of r²SCAN's value. The methods agree on the sign of the work of separation, and span 16% of r²SCAN's value.", "r²SCAN_plain_faces": {"about": "r²SCAN relaxed the perfect crystal's slab, 14 Å thick or more and in its smallest repeat, at the flat cut on this plane that the potential found weakest. Where the grains' planes differ, it's the mean of their two slabs. Those faces may be polar, and then lie far above the reconstructed ones that a real crystal would have. The work to those faces is the work of that cleaving less the boundary's energy.", "work_of_cleaving_the_perfect_crystal_J_m2": 4.29, "work_of_separation_to_those_faces_J_m2": 2.41}, "r²SCAN_form": {"about": "A bond joins unlike atoms within 2.58 Å, so any between like atoms go uncounted. An atom is disturbed if its nearest shells, of twelve or more atoms, lie, as a root mean square, over a tenth of the shortest bond from their places in either grain. A hole's radius is the distance from its middle to the nearest nucleus. Counts are for one boundary.", "excess_volume_A3_per_A2": 0.15, "repeat_in_coincidence_cells": 1, "repeat's_area_A2": 64.4, "the_boundary's_plane_is": "no mirror or glide plane", "disturbed_atoms_per_nm2": 54.4, "net_bonds_missing_per_nm2": 0.0, "bonds_cut_in_separation_per_nm2": 15.5, "shortest_distances_A": {"bicrystal": {"O–O": 2.47, "O–Sn": 1.99, "Sn–Sn": 3.11}, "bulk": {"O–O": 2.61, "O–Sn": 2.06, "Sn–Sn": 3.2}}, "roomiest_hole's_radius_A": {"bicrystal": 2.22, "bulk": 1.9}}, "r²SCAN_sites": {"about": "The 12 most disturbed of the boundary's unlike sites, and then the bulk's.", "columns": ["element", "height_over_the_boundary_A", "in_each_repeat", "bonds", "shortest_bond_A", "mean_bond_A", "voronoi_volume_A3", "bader_charge_e"], "rows": [["O", 0.35, 2, 3, 2.05, 2.13, 13.7, -1.28], ["Sn", 0.35, 2, 6, 2.02, 2.09, 9.7, 2.53], ["O", 0.1, 2, 3, 2.07, 2.11, 15.3, -1.26], ["O", 1.31, 2, 3, 2.05, 2.11, 14.5, -1.28], ["O", 0.58, 2, 3, 2.01, 2.07, 13.5, -1.3], ["O", 1.19, 2, 3, 1.99, 2.04, 12.5, -1.29], ["O", 2.29, 2, 3, 2.01, 2.02, 13.5, -1.3], ["O", 1.35, 2, 3, 2.04, 2.09, 13.7, -1.25], ["Sn", 2.43, 2, 6, 2.01, 2.1, 10.3, 2.58], ["Sn", 0.86, 2, 6, 2.01, 2.11, 9.9, 2.58], ["Sn", 2.08, 2, 6, 2.03, 2.07, 9.2, 2.59], ["Sn", 1.56, 2, 6, 1.99, 2.04, 8.6, 2.62], ["Sn", "bulk", null, 6, 2.06, 2.06, 9.0, 2.63], ["O", "bulk", null, 3, 2.06, 2.06, 13.6, -1.31]]}, "band_edges_eV": {"about": "The bicrystal's levels are of its sampled k-points alone, which can miss their extremes by tenths of an eV, and a level within about 0.05 eV of an edge can't be told from it. The grains' edges are the perfect crystal's, aligned by the potentials at the atoms in their middles, and where the grains differ, the edge nearer to midgap is taken, and their offset alone narrows the cell's gap. A level beyond its edge, or a gap wider than the crystal's, comes from that sampling or the thin grains, and means only that no level was found in the gap there.", "r²SCAN": {"gap": 1.63, "the_perfect_crystal's_gap": 1.78, "highest_filled_level_over_the_valence_edge": 0.05, "lowest_empty_level_over_the_conduction_edge": -0.06, "upper_grain's_edges_over_the_lower's": 0.03}, "HSE06": {"gap": 2.73, "the_perfect_crystal's_gap": 2.93, "highest_filled_level_over_the_valence_edge": 0.09, "lowest_empty_level_over_the_conduction_edge": -0.07, "upper_grain's_edges_over_the_lower's": 0.03}, "PBEsol": {"gap": 0.86, "the_perfect_crystal's_gap": 0.92, "highest_filled_level_over_the_valence_edge": 0.02, "lowest_empty_level_over_the_conduction_edge": -0.01}}, "r²SCAN_other_forms": [{"repeat_in_coincidence_cells": 1, "boundary_energy_J_m2": 1.971, "excess_volume_A3_per_A2": 0.14}, {"repeat_in_coincidence_cells": 1, "boundary_energy_J_m2": 1.999, "excess_volume_A3_per_A2": 0.03}], "r²SCAN_structure": {"about": "The relaxed bicrystal, in Cartesian Å. One boundary lies at z = 15.36, and the other at about -1.", "cell": [[4.76, 0.0, 0.0], [0.0, 13.521, 0.0], [2.055, 2.275, 30.721]], "atoms": ["O 3.35 5.17 0.05", "O 3.46 2.37 0.18", "O 0.64 11.37 0.22", "Sn 2.30 6.83 0.43", "O 1.45 8.64 0.84", "Sn 4.66 3.85 0.95", "O 3.57 12.97 1.17", "Sn 2.38 1.05 1.32", "O 0.89 5.69 1.38", "O 3.82 9.94 1.63", "O 1.33 2.77 1.89", "Sn 4.80 11.68 2.14", "O 3.23 7.19 2.24", "O 1.05 13.52 2.48", "Sn 2.39 8.98 2.68", "O 3.81 4.37 2.73", "O 3.35 1.60 3.12", "O 1.51 10.76 3.15", "Sn 4.74 6.17 3.18", "O 0.89 7.97 3.66", "Sn 2.35 3.32 3.69", "O 3.88 12.26 3.88", "O 1.44 5.13 4.17", "Sn 4.77 0.55 4.22", "O 3.31 9.47 4.46", "O 0.92 2.32 4.73", "Sn 2.41 11.26 4.93", "O 3.85 6.64 4.98", "O 1.46 13.04 5.33", "Sn 4.77 8.43 5.47", "O 3.27 3.82 5.48", "O 0.93 10.23 5.94", "Sn 2.37 5.61 5.97", "O 3.82 1.02 6.02", "O 1.48 7.42 6.46", "Sn 4.73 2.80 6.51", "O 3.31 11.74 6.70", "O 0.90 4.59 6.98", "Sn 2.38 13.52 7.12", "O 3.86 8.93 7.25", "O 1.45 1.79 7.53", "Sn 4.79 10.72 7.72", "O 3.28 6.10 7.77", "O 0.94 12.50 8.21", "Sn 2.39 7.91 8.26", "O 3.83 3.29 8.30", "O 1.49 9.70 8.75", "Sn 4.75 5.09 8.76", "O 3.30 14.00 8.90", "O 0.91 6.88 9.25", "Sn 2.35 2.27 9.30", "O 3.84 11.20 9.50", "O 1.45 4.05 9.77", "Sn 4.75 12.97 10.01", "O 3.32 8.40 10.06", "O 0.88 1.26 10.35", "Sn 2.41 10.20 10.54", "O 3.87 5.55 10.57", "Sn 4.78 7.35 11.05", "O 3.25 2.76 11.08", "O 1.41 11.92 11.11", "O 0.95 9.15 11.50", "Sn 2.37 4.54 11.55", "O 3.71 13.52 11.75", "O 1.53 6.33 11.99", "Sn 4.71 1.84 12.09", "O 3.43 10.75 12.34", "O 0.94 3.58 12.60", "O 3.87 7.83 12.85", "Sn 2.38 12.47 12.91", "O 1.19 14.08 13.06", "Sn 4.86 9.67 13.28", "O 3.31 4.88 13.39", "Sn 2.46 6.70 13.80", "O 4.12 2.15 14.01", "O 1.30 11.15 14.05", "O 1.41 8.35 14.18", "Sn 4.84 4.05 14.51", "O 5.62 5.89 14.78", "Sn 5.58 14.47 15.01", "O 2.59 13.44 15.01", "O 4.22 9.64 15.26", "O 1.57 2.88 15.46", "O 3.20 6.68 15.71", "Sn 4.97 7.71 15.71", "O 4.93 12.65 15.94", "Sn 5.71 10.82 16.22", "O 4.38 1.59 16.55", "O 4.49 4.39 16.66", "O 1.67 8.92 16.71", "Sn 3.33 13.46 16.92", "O 2.48 11.65 17.33", "Sn 5.68 2.91 17.44", "O 4.59 7.32 17.65", "Sn 3.40 5.71 17.79", "O 1.92 14.59 17.88", "O 4.85 10.34 18.12", "O 2.36 3.98 18.38", "Sn 5.83 8.61 18.63", "O 4.26 13.09 18.74", "O 2.07 6.76 18.95", "Sn 3.42 11.31 19.17", "O 4.84 2.39 19.22", "O 4.37 5.15 19.59", "O 2.52 9.54 19.65", "Sn 5.77 14.11 19.68", "O 1.93 12.32 20.16", "Sn 3.38 3.43 20.17", "O 4.90 8.03 20.36", "O 2.48 1.63 20.67", "Sn 5.79 6.20 20.68", "O 4.34 10.82 20.96", "O 1.95 4.44 21.20", "Sn 3.43 9.05 21.43", "O 4.88 13.64 21.49", "O 2.49 7.25 21.76", "Sn 5.81 11.85 21.97", "O 4.30 2.94 21.98", "O 4.85 5.73 22.47", "Sn 3.41 14.66 22.48", "O 1.96 10.06 22.48", "O 2.51 12.86 22.98", "Sn 5.77 3.95 22.98", "O 4.33 8.55 23.19", "O 1.93 2.16 23.47", "Sn 3.38 6.75 23.52", "O 4.87 11.35 23.75", "O 2.47 4.97 23.99", "Sn 5.78 9.59 24.27", "O 4.34 14.17 24.28", "O 1.91 7.77 24.59", "Sn 3.43 12.37 24.78", "O 4.89 3.48 24.79", "Sn 5.81 15.21 25.27", "O 4.29 6.26 25.30", "O 2.44 10.64 25.36", "O 1.97 13.41 25.73", "Sn 3.40 4.49 25.78", "O 4.75 9.04 26.00", "O 2.56 2.70 26.21", "Sn 5.74 7.19 26.32", "O 4.45 11.81 26.58", "O 1.97 5.45 26.83", "O 4.90 14.73 27.07", "Sn 3.41 10.08 27.16", "O 2.23 8.47 27.30", "Sn 5.89 12.89 27.52", "O 4.34 4.15 27.62", "Sn 3.48 2.34 28.03", "O 5.14 6.88 28.24", "O 2.33 11.41 28.29", "O 2.44 14.20 28.41", "Sn 5.86 4.98 28.74", "O 6.65 3.15 29.01", "Sn 6.61 8.08 29.24", "O 3.62 9.11 29.24", "O 5.25 12.92 29.49", "O 2.59 6.15 29.70", "O 4.23 2.35 29.94", "Sn 5.99 14.85 29.94", "O 5.95 9.91 30.17", "Sn 6.74 11.74 30.45"]}, "notes_on_the_results": {"doubts": ["Few or none of the search's random starts led straight to this form, so a lower one may well exist."]}, "run_times": ["search for the boundary's low forms, on the learned potential NEP89 (in LAMMPS) and the learned potential PET-MAD, 4 runs: 1,608 to 2,206 s each on 16 vCPUs (AMD EPYC, Intel Xeon).", "r²SCAN relaxation of the bulk, in our DFT code (6 atoms): 7 s on 16 vCPUs (AMD EPYC).", "r²SCAN relaxation of one form of the boundary, with single points of it and of the perfect crystal, in our DFT code, 4 runs (162 atoms): 182 to 379 s each on 16 vCPUs (AMD EPYC, Intel Xeon).", "r²SCAN single points of the bicrystal and the perfect crystal, in our DFT code (162 atoms): 482 s on 16 vCPUs (Intel Xeon).", "search for the weakest cut, on the learned potential PET-MAD (162 atoms): 231 s on 16 vCPUs (AMD EPYC).", "r²SCAN relaxation and single point of the cleaved cell, in our DFT code (162 atoms): 294 s on 32 vCPUs (AMD EPYC).", "HSE06 relaxation of the bulk, in our DFT code (6 atoms): 44 s on 16 vCPUs (AMD EPYC).", "HSE06 single points of the bicrystal and the perfect crystal, in our DFT code (162 atoms): 84 s on one H100.", "HSE06 single point of the cleaved cell, in our DFT code (162 atoms): 59 s on one H100.", "PBEsol relaxation of the bulk, in our DFT code (6 atoms): 8 s on 16 vCPUs (AMD EPYC).", "PBEsol single points of the bicrystal and the perfect crystal, in our DFT code (162 atoms): 15 s on one H100.", "PBEsol single point of the cleaved cell, in our DFT code (162 atoms): 20 s on one H100.", "r²SCAN single points of the bicrystal and the perfect crystal, in our DFT code, 2 runs (162 atoms): 17 to 20 s each on one H100.", "search for the perfect crystal's weakest flat cut, on the learned potential PET-MAD (78 atoms): 43 s on 8 vCPUs (Intel Xeon).", "r²SCAN relaxation and single point of the cleaved cell, in our DFT code (78 atoms): 18 s on one H100."]}